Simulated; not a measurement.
{"series": "Core levels of the products of the adsorption of compounds of Al on bare β-Si₃N₄(10-10)", "what_changes": "the ligands", "about": "These values are gathered from the members' own records, and the series may have further members that aren't given here. A pair of members is compared in the methods that have both. The methods disagree on it if two put it in opposite orders, each by more than any stated margin, and it's otherwise too close to tell if one is within that margin. Signs are counted likewise. A percentage is null where the mean size is within the margin. Agreement between methods doesn't show that they're right.", "quantities": [{"quantity": "Al 2p3/2 binding energy from the clean face's vacuum level, in eV", "methods_and_checks": ["Plane-wave PAW DFT in VASP 6.6.1, as the difference of total energies with and without a core hole, corrected on a surface for the hole's periodic images. Each functional takes the same structure, which r²SCAN+rVV10 in our DFT code relaxed, mostly from a learned potential's proposal. Each element's binding energies are tied to one measured line, so the functionals' agreement on their size shows little, and it's their changes between members that test them. The runs have a frozen core, and on our test molecules r²SCAN's 2p shifts of Al, Si, P and S were on average 6 to 7% larger than all-electron PySCF's, by up to 0.6 eV, and some metals' were off by as large a share or more. A small shift whose initial- and final-state parts nearly cancel can be off by a larger one. A member with unlike atoms of an element gives the sort that its note names. Unless the quantity names an element, that atom can be of another element from one member to the next, as the one that binds comes first. Outside metals each face has its own zero, its vacuum level, so a change of binding energy between faces includes that of their potentials, and spectra wouldn't show it as it stands. Members can differ in their site and coverage, and their own records have the known errors."], "members": [{"member": "AlCl3", "note": "2p3/2 of Al in AlCl, bonded to Cl, and to 3 N of the surface; its sort is unchecked against measurements", "r²SCAN": 80.25, "HSE06": 80.23, "PBEsol": 80.06}, {"member": "AlMe2Cl", "note": "2p3/2 of Al in CH3Al, bonded to C, and to 3 N of the surface; its sort is unchecked against measurements", "r²SCAN": 79.59, "HSE06": 79.56, "PBEsol": 79.48}, {"member": "AlMe3", "note": "2p3/2 of Al in CH3Al, bonded to C, and to 3 N of the surface; its sort is unchecked against measurements", "r²SCAN": 79.61, "HSE06": 79.57, "PBEsol": 79.49}], "agreement": {"margin": 0.1, "all methods": {"on_each_member's_sign": {"agree": 3, "disagree": 0}, "on_each_pair's_order": {"agree": 2, "disagree": 0, "too_close_to_tell": 1}}, "HSE06 against r²SCAN": {"on_each_member's_sign": {"agree": 3, "disagree": 0}, "on_each_pair's_order": {"agree": 2, "disagree": 0, "too_close_to_tell": 1}, "mean_difference": -0.03, "mean_absolute_difference_as_percent_of_the_mean_size": 0.0, "mean_absolute_difference_in_changes_between_members_as_percent_of_their_mean_size": 3.0}, "PBEsol against r²SCAN": {"on_each_member's_sign": {"agree": 3, "disagree": 0}, "on_each_pair's_order": {"agree": 2, "disagree": 0, "too_close_to_tell": 1}, "mean_difference": -0.14, "mean_absolute_difference_as_percent_of_the_mean_size": 0.2, "mean_absolute_difference_in_changes_between_members_as_percent_of_their_mean_size": 12.1}}}, {"quantity": "shift of the named atom's line from the free molecule's, in eV", "methods_and_checks": ["Plane-wave PAW DFT in VASP 6.6.1, as the difference of total energies with and without a core hole, corrected on a surface for the hole's periodic images. Each functional takes the same structure, which r²SCAN+rVV10 in our DFT code relaxed, mostly from a learned potential's proposal. Each element's binding energies are tied to one measured line, so the functionals' agreement on their size shows little, and it's their changes between members that test them. The runs have a frozen core, and on our test molecules r²SCAN's 2p shifts of Al, Si, P and S were on average 6 to 7% larger than all-electron PySCF's, by up to 0.6 eV, and some metals' were off by as large a share or more. A small shift whose initial- and final-state parts nearly cancel can be off by a larger one. A member with unlike atoms of an element gives the sort that its note names. Unless the quantity names an element, that atom can be of another element from one member to the next, as the one that binds comes first. Outside metals each face has its own zero, its vacuum level, so a change of binding energy between faces includes that of their potentials, and spectra wouldn't show it as it stands. Members can differ in their site and coverage, and their own records have the known errors."], "members": [{"member": "AlCl3", "note": "2p3/2 of Al in AlCl, bonded to Cl, and to 3 N of the surface; counted from free AlCl3's Al bonded to 3 Cl; its sort is unchecked against measurements", "r²SCAN": -2.39, "HSE06": -2.41, "PBEsol": -2.34}, {"member": "AlMe2Cl", "note": "2p3/2 of Al in CH3Al, bonded to C, and to 3 N of the surface; counted from free AlMe2Cl's Al bonded to 2 C and Cl; its sort is unchecked against measurements", "r²SCAN": -0.86, "HSE06": -0.88, "PBEsol": -0.89}, {"member": "AlMe3", "note": "2p3/2 of Al in CH3Al, bonded to C, and to 3 N of the surface; counted from free AlMe3's Al bonded to 3 C; its sort is unchecked against measurements", "r²SCAN": 0.27, "HSE06": 0.27, "PBEsol": 0.17}], "agreement": {"margin": 0.1, "all methods": {"on_each_member's_sign": {"agree": 3, "disagree": 0}, "on_each_pair's_order": {"agree": 3, "disagree": 0}}, "HSE06 against r²SCAN": {"on_each_member's_sign": {"agree": 3, "disagree": 0}, "on_each_pair's_order": {"agree": 3, "disagree": 0}, "mean_difference": -0.0133, "mean_absolute_difference_as_percent_of_the_mean_size": 1.1, "mean_absolute_difference_in_changes_between_members_as_percent_of_their_mean_size": 0.8}, "PBEsol against r²SCAN": {"on_each_member's_sign": {"agree": 3, "disagree": 0}, "on_each_pair's_order": {"agree": 3, "disagree": 0}, "mean_difference": -0.0267, "mean_absolute_difference_as_percent_of_the_mean_size": 5.1, "mean_absolute_difference_in_changes_between_members_as_percent_of_their_mean_size": 5.6}}}, {"quantity": "Cl 2p3/2 binding energy from the clean face's vacuum level, in eV", "methods_and_checks": ["Plane-wave PAW DFT in VASP 6.6.1, as the difference of total energies with and without a core hole, corrected on a surface for the hole's periodic images. Each functional takes the same structure, which r²SCAN+rVV10 in our DFT code relaxed, mostly from a learned potential's proposal. Each element's binding energies are tied to one measured line, so the functionals' agreement on their size shows little, and it's their changes between members that test them. The runs have a frozen core, and on our test molecules r²SCAN's 2p shifts of Al, Si, P and S were on average 6 to 7% larger than all-electron PySCF's, by up to 0.6 eV, and some metals' were off by as large a share or more. A small shift whose initial- and final-state parts nearly cancel can be off by a larger one. A member with unlike atoms of an element gives the sort that its note names. Unless the quantity names an element, that atom can be of another element from one member to the next, as the one that binds comes first. Outside metals each face has its own zero, its vacuum level, so a change of binding energy between faces includes that of their potentials, and spectra wouldn't show it as it stands. Members can differ in their site and coverage, and their own records have the known errors."], "members": [{"member": "AlCl3", "note": "2p3/2 of Cl, bonded to Si of the surface; its sort is unchecked against measurements", "r²SCAN": 205.47, "HSE06": 205.47, "PBEsol": 205.46}, {"member": "AlMe2Cl", "note": "2p3/2 of Cl, bonded to Si of the surface; its sort is unchecked against measurements", "r²SCAN": 205.66, "HSE06": 205.67, "PBEsol": 205.63}], "agreement": {"margin": 0.1, "all methods": {"on_each_member's_sign": {"agree": 2, "disagree": 0}, "on_each_pair's_order": {"agree": 1, "disagree": 0}}, "HSE06 against r²SCAN": {"on_each_member's_sign": {"agree": 2, "disagree": 0}, "on_each_pair's_order": {"agree": 1, "disagree": 0}, "mean_difference": 0.005, "mean_absolute_difference_as_percent_of_the_mean_size": 0.0, "mean_absolute_difference_in_changes_between_members_as_percent_of_their_mean_size": 5.3}, "PBEsol against r²SCAN": {"on_each_member's_sign": {"agree": 2, "disagree": 0}, "on_each_pair's_order": {"agree": 1, "disagree": 0}, "mean_difference": -0.02, "mean_absolute_difference_as_percent_of_the_mean_size": 0.0, "mean_absolute_difference_in_changes_between_members_as_percent_of_their_mean_size": 10.5}}}, {"quantity": "shift from the substrate's own line, of a surface atom that the species has changed, in eV", "methods_and_checks": ["Plane-wave PAW DFT in VASP 6.6.1, as the difference of total energies with and without a core hole, corrected on a surface for the hole's periodic images. Each functional takes the same structure, which r²SCAN+rVV10 in our DFT code relaxed, mostly from a learned potential's proposal. Each element's binding energies are tied to one measured line, so the functionals' agreement on their size shows little, and it's their changes between members that test them. The runs have a frozen core, and on our test molecules r²SCAN's 2p shifts of Al, Si, P and S were on average 6 to 7% larger than all-electron PySCF's, by up to 0.6 eV, and some metals' were off by as large a share or more. A small shift whose initial- and final-state parts nearly cancel can be off by a larger one. A member with unlike atoms of an element gives the sort that its note names. Unless the quantity names an element, that atom can be of another element from one member to the next, as the one that binds comes first. Outside metals each face has its own zero, its vacuum level, so a change of binding energy between faces includes that of their potentials, and spectra wouldn't show it as it stands. Members can differ in their site and coverage, and their own records have the known errors."], "members": [{"member": "AlCl3", "note": "1s of surface N bonded to 2 Si, and to Al of the species; its sort is unchecked against measurements", "r²SCAN": -0.89, "HSE06": -0.88, "PBEsol": -0.86}, {"member": "AlMe2Cl", "note": "1s of surface N bonded to 2 Si, and to Al of the species; its sort is unchecked against measurements", "r²SCAN": -0.95, "HSE06": -0.97, "PBEsol": -0.93}, {"member": "AlMe3", "note": "1s of surface N bonded to 2 Si, and to Al of the species; its sort is unchecked against measurements", "r²SCAN": -0.97, "HSE06": -0.99, "PBEsol": -0.94}], "agreement": {"margin": 0.1, "all methods": {"on_each_member's_sign": {"agree": 3, "disagree": 0}, "on_each_pair's_order": {"agree": 0, "disagree": 0, "too_close_to_tell": 3}}, "HSE06 against r²SCAN": {"on_each_member's_sign": {"agree": 3, "disagree": 0}, "on_each_pair's_order": {"agree": 0, "disagree": 0, "too_close_to_tell": 3}, "mean_difference": -0.01, "mean_absolute_difference_as_percent_of_the_mean_size": 1.8, "mean_absolute_difference_in_changes_between_members_as_percent_of_their_mean_size": null}, "PBEsol against r²SCAN": {"on_each_member's_sign": {"agree": 3, "disagree": 0}, "on_each_pair's_order": {"agree": 0, "disagree": 0, "too_close_to_tell": 3}, "mean_difference": 0.0267, "mean_absolute_difference_as_percent_of_the_mean_size": 2.8, "mean_absolute_difference_in_changes_between_members_as_percent_of_their_mean_size": null}}}, {"quantity": "C 1s binding energy from the clean face's vacuum level, in eV", "methods_and_checks": ["Plane-wave PAW DFT in VASP 6.6.1, as the difference of total energies with and without a core hole, corrected on a surface for the hole's periodic images. Each functional takes the same structure, which r²SCAN+rVV10 in our DFT code relaxed, mostly from a learned potential's proposal. Each element's binding energies are tied to one measured line, so the functionals' agreement on their size shows little, and it's their changes between members that test them. The runs have a frozen core, and on our test molecules r²SCAN's 2p shifts of Al, Si, P and S were on average 6 to 7% larger than all-electron PySCF's, by up to 0.6 eV, and some metals' were off by as large a share or more. A small shift whose initial- and final-state parts nearly cancel can be off by a larger one. A member with unlike atoms of an element gives the sort that its note names. Unless the quantity names an element, that atom can be of another element from one member to the next, as the one that binds comes first. Outside metals each face has its own zero, its vacuum level, so a change of binding energy between faces includes that of their potentials, and spectra wouldn't show it as it stands. Members can differ in their site and coverage, and their own records have the known errors."], "members": [{"member": "AlMe2Cl", "note": "1s of C in CH3, bonded to 3 H, and to Si of the surface; its sort is unchecked against measurements", "r²SCAN": 290.04, "HSE06": 290.08, "PBEsol": 290.1}, {"member": "AlMe3", "note": "1s of C in CH3, bonded to 3 H, and to Si of the surface; its sort is unchecked against measurements", "r²SCAN": 290.11, "HSE06": 290.16, "PBEsol": 290.17}], "agreement": {"margin": 0.1, "all methods": {"on_each_member's_sign": {"agree": 2, "disagree": 0}, "on_each_pair's_order": {"agree": 0, "disagree": 0, "too_close_to_tell": 1}}, "HSE06 against r²SCAN": {"on_each_member's_sign": {"agree": 2, "disagree": 0}, "on_each_pair's_order": {"agree": 0, "disagree": 0, "too_close_to_tell": 1}, "mean_difference": 0.045, "mean_absolute_difference_as_percent_of_the_mean_size": 0.0, "mean_absolute_difference_in_changes_between_members_as_percent_of_their_mean_size": null}, "PBEsol against r²SCAN": {"on_each_member's_sign": {"agree": 2, "disagree": 0}, "on_each_pair's_order": {"agree": 0, "disagree": 0, "too_close_to_tell": 1}, "mean_difference": 0.06, "mean_absolute_difference_as_percent_of_the_mean_size": 0.0, "mean_absolute_difference_in_changes_between_members_as_percent_of_their_mean_size": null}}}]}